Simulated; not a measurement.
{"fragment": "Al(CH3)Br", "formula": "AlCH3Br", "face": "γ-TiAl(110)", "about": "Part of a network of reactions for the thermal atomic layer deposition of TiAl on itself. The slab was cut from the crystal at rev-vdW-DF2's lattice (a = 2.808, c = 4.064 Å), and is 8.4 Å thick, with its lowest 57% of atoms held and Al outermost. Its indices are those of the usual four-atom cell, whose a is √2 times that one. In rev-vdW-DF2 it had the lowest surface energy, by only 1 to 3%, of 8 endings of 5 low-index faces that aren't polar, each in its smallest cell, at chemical potentials midway between those of the film's equilibria with its two neighbouring solids. In rev-vdW-DF2's tests of this slab with Cl, CO and an adatom, a finer k-mesh than the energies' moved an energy of adsorption by up to 0.02 eV (1.3%), a wider cell (where the site was the same) by 0.02 eV (1.4%), and more held layers by 0.09 eV (6.0%), where the percentages are of those energies' mean size. The film is taken to be this form of the crystal, though it may grow in another, or be amorphous. The clean slab has no moment in rev-vdW-DF2, but r²SCAN+rVV10 has a magnetic state that is 5 meV an atom lower, which isn't used.", "method": "Plane-wave PAW DFT. rev-vdW-DF2 made the structures and vibrations, from starts that learned potentials proposed, and r²SCAN+rVV10, optB88-vdW and RPBE are single points on those structures. optB88-vdW is close kin to rev-vdW-DF2, so their agreement shows little, and RPBE has no dispersion, so it binds large fragments too weakly. A star marks what is adsorbed. Each fragment is alone in its cell on a clean face, where a film that grows is crowded and rough. Energies are electronic, with no zero-point energy unless they say so. The slab is Al48Ti36, with its lowest 48 atoms held, in a cell of 1.37 nm² by 25 Å, with a dipole correction. Its k-mesh is 2×2 shifted for structures and 3×3 for energies, which are extrapolated from a Gaussian smearing of 0.2 eV. Each energy had a search for lower electronic states. rev-vdW-DF2's also tested for a magnet, and the other methods have spin only where it found one. Free molecules and solids were relaxed in rev-vdW-DF2 too, in cells and meshes of their own, and each method has one cutoff for them and the slab. Atoms count as bonded within 1.22 times the sum of their covalent radii plus 0.1 Å, and hollows of different stacking aren't told apart. Wavenumbers are with the slab held still, so by the reduced mass the stretch of a bond to one of its atoms is too low, by up to about half where that atom is much the lighter.", "search": "The learned potential PET-MAD relaxed 112 starts, which were made by docking it at random sites. It then tried 64 changes to the lowest. Another learned potential relaxed 144 more starts. DFT relaxed 4 of the proposed structures.", "known_errors": ["Against 9 binding energies of H, O and small molecules on Ru, Rh and Ir, derived from measurements, the mean absolute error was 0.33 eV (29% of the mean size) in rev-vdW-DF2, 0.49 (43%) in r²SCAN+rVV10, 0.33 (29%) in optB88-vdW and 0.29 (25%) in RPBE. In rev-vdW-DF2, all of them were too strong. RPBE's error is mostly that of NH₃ and two alkanes, which it binds too weakly or not at all. In rev-vdW-DF2, 7 differences between them of over 0.2 eV (0.61 on average) were 25% off, and 100% had the right sign. So rev-vdW-DF2 missed our pass mark (0.2 eV and 25%, with differences under 50% off and 85% right in sign). Trends between faces are barely tested. No measured case had a halogen, a precursor or a large ligand, or was on Mo or a compound.", "In all 26 whole reactions that were checked against tabulated enthalpies (of metal halides, carbonyls and RuO₄), all four methods put the way from the gaseous precursor to the film too far uphill, by a mean 1.6 to 1.9 eV a molecule (47% to 57% of the mean size). Their spread doesn't show this error, and how it's shared among the steps is unknown.", "A random 75 early fragments were searched again, about three times as hard and from another seed. In rev-vdW-DF2 that found a state over 0.1 eV lower (3% of a mean formation energy) in 6 of them, by at most 0.8 eV. The larger ones among them had had about 50 to 65 starts on PET-MAD, where later ones have 112."], "first_starts_that_became_something_else_on_PET-MAD": {"Al(CH3)* + Br*": 5, "AlBr* + CH3*": 1}, "formation_energy_eV": {"reaction": "Al(solid) + HBr(g) + CH4(g) → Al(CH3)Br* + H2(g)", "rev-vdW-DF2": -1.78, "r²SCAN+rVV10": -1.88, "optB88-vdW": -1.93, "RPBE": -1.23, "range": "0.70 eV, 41% of their mean size (0.15 eV without RPBE)", "signs": "agree"}, "in_rev-vdW-DF2": {"bonded": "Al to 4 Al and 1 Ti; Br to 1 Al", "bonds_to_the_slab_Å": {"Al1–Ti(s)": [2.65], "Al1–Al(s)": [2.85, 2.89, 2.91, 2.94], "Br2–Al(s)": [2.51]}, "own_bonds_Å": {"Al1–Br2": 2.65, "Al1–C3": 1.98, "C3–H4": 1.1, "C3–H5": 1.1, "C3–H6": 1.1}, "bader_charge_e": -0.59, "bader_charges_e": {"Al1": 0.94, "Br2": -0.82, "C3": -0.71, "H4": -0.02, "H5": 0.01, "H6": 0.01}, "work_function_eV": {"clean": 4.29, "with_it": 4.49}, "d_band_centre_of_the_bonded_atoms_when_clean_eV": 1.13, "largest_move_of_a_slab_atom_Å": 0.2, "structure_Å": "Al1 0.00 0.00 1.39; Br2 1.83 -1.46 2.63; C3 -0.75 0.73 3.07; H4 -1.58 1.43 2.91; H5 -1.11 -0.09 3.71; H6 0.05 1.25 3.63; Ti(s) 0.02 -0.09 -1.26; Al(s) -2.13 -1.47 0.00; Al(s) 2.13 -1.51 0.14; Al(s) -2.17 1.30 -0.05; Al(s) 2.09 1.33 -0.02"}, "run_times": ["a search for a fragment's poses with the learned potential PET-MAD (90 atoms): 423 s on 16 vCPUs (AMD EPYC).", "relaxations with a learned potential, and not DFT (90 atoms): 18 s on one shared H100.", "rev-vdW-DF2 relaxation of a slab, 5 runs (84 to 90 atoms): 24 to 364 s each on 16 vCPUs (AMD EPYC, Intel Xeon).", "rev-vdW-DF2 single point on a slab, with a search for lower electronic states, 3 runs (84 to 90 atoms): 22 to 746 s each on 16 vCPUs (AMD EPYC, Intel Xeon).", "r²SCAN+rVV10 single point on a slab, with a search for lower electronic states, 2 runs (84 to 90 atoms): 85 to 146 s each on 16 vCPUs (AMD EPYC).", "optB88-vdW single point on a slab, with a search for lower electronic states, 2 runs (84 to 90 atoms): 35 to 81 s each on 16 vCPUs (AMD EPYC, Intel Xeon).", "RPBE single point on a slab, with a search for lower electronic states, 2 runs (84 to 90 atoms): 26 to 29 s each on 16 vCPUs (AMD EPYC).", "rev-vdW-DF2 force constants of an adsorbate by finite differences in the DFT code (90 atoms): 819 s on 16 vCPUs (Intel Xeon)."]}